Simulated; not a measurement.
{"formula": "SrIn4Ga2", "space_group": "Cmmm", "property": "optical response and colour of a metal", "method": {"name": "r²SCAN", "program": "dft", "known_error": "In our tests on 21 metals, its reflectance near 633 nm missed the measured one by 4 percentage points in the median, but by 19 to 28 in copper, TiN and AuAl₂, and in an earlier test by 38 in VN."}, "notes": ["The spectrum is that of independent particles, without local fields or spin–orbit coupling. The free electrons' damping isn't calculated, but taken as 0.1 eV. The transitions between bands are smeared by 0.1 eV, and their lifetimes, which would smooth peaks and dips, are left out.", "A reflectance is a flat surface's at normal incidence, and the colour is that of its mirror reflection in daylight. They and ε are means over polarisations. The film is free-standing and has that mean ε, and the sunlight is AM1.5G. The sphere is far smaller than the wavelength, and a value for a range is a mean over photon energy. The dip is the lowest clear local minimum from 390 to 750 nm, and its place is only rough.", "The lowest plasmon is taken as the first energy at which ε₁ rises through zero with an ε₂ under 2, or under 5 if that zero is sharp. The strongest peak of energy loss can lie far higher. Over 8 eV ε₁ often grazes zero, so the plasmon can be many eV wide, and another zero could have counted. Its energy hasn't been tested against measurement."], "values": {"unscreened_plasma_energy_of_free_electrons_eV": 5.87, "least_unscreened_plasma_energy_over_polarisations_eV": 5.46, "polarisation_of_plasmon_and_onset": "along c", "lowest_plasmon_eV": 11.42, "interband_onset_eV": null, "reflectance_percent": {"450 nm": 72, "550 nm": 74, "633 nm": 74, "650 nm": 75}, "permittivity_at_633_nm": {"ε1": -21, "ε2": 27}, "dip_in_reflectance": {"wavelength_nm": 480, "reflectance_percent": 70}, "interband_ε2": {"0.5 eV": 106, "0.75 eV": 69, "1 eV": 53, "1.25 eV": 46, "1.5 eV": 41, "2 eV": 25, "3 eV": 12, "5 eV": 2.3}, "plasmonic_quality_−ε1/ε2_at_633_nm": 0.78, "colour_CIELAB": {"L*": 89, "a*": 0, "b*": 1, "C*": 1}, "sunlight_absorbed_by_an_opaque_piece_percent": 24, "daylight_through_a_10_nm_film_percent": 16, "width_of_hyperbolic_range_eV": 0.0, "absorption_of_a_small_sphere_in_water_um2_per_um3": {"400 to 700 nm": 9.8, "700 to 1350 nm": 2.7}, "mean_interband_ε2_from_800_to_2500_nm": 60}, "structure": {"cell": {"a": 4.722, "b": 16.112, "c": 4.694}, "sites": [["Sr", "2a", 0, 0, 0], ["In", "4i", 0, 0.3163, 0], ["In", "4j", 0, 0.1775, 0.5], ["Ga", "4j", 0, 0.4223, 0.5]], "relaxed_in": "r²SCAN", "starting_structure": "a calculated one from the Alexandria database"}, "ground_state": {"method": "r²SCAN", "program": "dft", "energy_above_hull_meV_per_atom": 83, "magnetic_order": "none"}, "notes_on_the_results": {"notes": ["The free electrons' plasma energy is 5.87 eV (5.5 along a, 6.0 along b and 6.1 along c). The plasmon is given for light polarised along c, where the crystal conducts best. With the transitions between bands, the lowest plasmon lies at 11.42 eV, where that polarisation's ε₁ rises through zero and ε₂, with the free electrons' part, is 0.14.", "For light polarised along c, the ε₂ of the transitions between bands is already over 1 at 0.3 eV, the lowest energy that is looked at, so no onset is given. A clear window, in which it stays under 1 just above the plasmon, is looked for only where the plasmon lies under 5 eV.", "At 633 nm, depending on the polarisation, it reflects 73% along a, 76% along b and 74% along c, a contrast of 3 points.", "The absorption of a small sphere of it in water has no strong, clear peak between 0.5 and 5 eV, but rises to 101 μm² per μm³ by 5 eV. The sphere's plasmon needs ε₁ near −3.5 and a small ε₂."]}, "run_times": {"this_property": ["r²SCAN single point with independent-particle optics (7 atoms, 336 k-points, 168-point k-mesh for the optics, 100 bands, k·p interpolation between the k-points): 62 s on 4 vCPUs (AMD EPYC)."]}}